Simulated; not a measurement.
{"material": "amorphous Zr₀.₈Nb₀.₂O₂.₁ on 4H-SiC", "family": "amorphous insulators on GaN and silicon carbide", "design": {"channel": "4H-SiC", "host": "Zr", "guest": "Nb", "share": 0.2, "nitrogen": 0}, "what": "one cell of amorphous Zr₀.₈Nb₀.₂O₂.₁", "formula": "Nb6Zr24O63", "method": "Quenched from the melt with the learned potential PET-MAD, which also gave the vibrations, and relaxed with its cell in r²SCAN (our DFT code). The gap with vibrations is from one snapshot, so its difference from the gap at rest is noisy. A gap is at Γ. It passes over one filled level for every 20 anions, and up to as many empty ones that are spread over fewer than ten atoms. The optical permittivity is from r²SCAN in VASP.", "check_against_measurements": {"summary": "Barriers for holes were compared with 18 photoemission values from three groups, mostly of simple oxides on GaN. A change of insulator within one group's values was 0.63 eV off, against 1.03 eV for predicting no change, but among the metal oxides alone it was hardly better than predicting no change. Barriers for electrons failed the same check (1.6 eV off, no better than no change), and oxynitrides, the interface's own dipole and the other properties are unchecked.", "properties": {"barrier for holes": {"bar": "missed, with an error in a change of 0.63 eV, where 0.5 was allowed and predicting no change gives 1.03", "least_change_taken_as_resolved": "0.65 eV"}}, "failed": {"barrier for electrons": "an error in a change of 1.63 eV, against a bar of 0.50 and 1.60 for predicting no change"}}, "known_limit": "Against 12 measured cases on GaN and SiC, ten of this method's conduction edges were within about 0.8 eV, as often high as low. MgO's was about 3 eV too low, and that of an oxide of Al and Ti 1.5 eV too high. So a change in the barrier for electrons between insulators was no better than predicting none.", "caveats": ["By our own rule, a cell is partly crystallised if its cations' strongest Bragg peak is over half a perfect crystal's. Glassy ones have 0.15 to 0.4 of it, and some lie between.", "The hybrid's gaps of these glasses can miss those of real films by about 2 eV either way. Silica's is 9.9 eV against a measured 8.9 (Afanas'ev and Stesmans, 2000), and MgO's barriers on GaN are 2.3 eV for holes and 0.1 for electrons, against a measured 1.2 and 2.8 (Supardan and colleagues, 2019)."], "quench_ps": 13.8, "partly_crystallised": false, "density_g_cm3": 4.84, "optical_permittivity_zz": 4.346, "gap_ev": {"r2scan": 4.014, "hse06": 5.103, "dielectric_dependent_pbe0": 5.69, "dielectric_dependent_pbe0_with_vibrations": 5.125}, "cations": {"Nb": {"anions_around": 5.667, "median_bond_angstrom": 1.952}, "Zr": {"anions_around": 6.208, "median_bond_angstrom": 2.11}}, "largest_force_left_ev_angstrom": 0.044, "structure_from_learned_potential": {"lattice_angstrom": [[10.91, 0.0, 0.0], [0.0, 10.91, 0.0], [0.0, 0.0, 10.91]], "sites_fractional": [["O", 0.394, 0.1189, 0.4498], ["O", 0.2684, 0.6738, 0.2154], ["O", 0.3968, 0.3437, 0.1211], ["Zr", 0.8878, 0.5138, 0.2592], ["O", 0.919, 0.0687, 0.4684], ["Zr", 0.5843, 0.8627, 0.9405], ["Zr", 0.5727, 0.6682, 0.1949], ["Zr", 0.4348, 0.4456, 0.4901], ["O", 0.4358, 0.2661, 0.9015], ["O", 0.0821, 0.8563, 0.1521], ["O", 0.3592, 0.5522, 0.8565], ["O", 0.6106, 0.7538, 0.62], ["O", 0.4676, 0.8179, 0.7917], ["Zr", 0.8951, 0.8492, 0.1056], ["Zr", 0.5663, 0.3804, 0.212], ["O", 0.0988, 0.6918, 0.7245], ["O", 0.8706, 0.3392, 0.6018], ["O", 0.2096, 0.8834, 0.3572], ["O", 0.6632, 0.9909, 0.7762], ["Zr", 0.9082, 0.1577, 0.2825], ["Zr", 0.536, 0.9267, 0.6401], ["O", 0.7608, 0.9102, 0.9789], ["O", 0.3601, 0.3338, 0.6096], ["O", 0.6313, 0.3699, 0.0119], ["O", 0.5105, 0.8029, 0.0914], ["O", 0.9227, 0.716, 0.9404], ["O", 0.9352, 0.6964, 0.2296], ["Zr", 0.1326, 0.0384, 0.1344], ["O", 0.7461, 0.1687, 0.9157], ["O", 0.1163, 0.2356, 0.5511], ["Nb", 0.7966, 0.6154, 0.9545], ["O", 0.2095, 0.0084, 0.5804], ["O", 0.6951, 0.5078, 0.2329], ["O", 0.0883, 0.0836, 0.3135], ["O", 0.6253, 0.7314, 0.3588], ["Zr", 0.2087, 0.5503, 0.7273], ["O", 0.5667, 0.4684, 0.7971], ["O", 0.5595, 0.1886, 0.1963], ["O", 0.8243, 0.8072, 0.5105], ["O", 0.9185, 0.8811, 0.7291], ["Zr", 0.1261, 0.291, 0.9827], ["O", 0.0488, 0.7851, 0.4885], ["O", 0.9885, 0.9884, 0.9856], ["O", 0.8643, 0.9915, 0.2145], ["Zr", 0.1131, 0.7313, 0.2921], ["Zr", 0.5759, 0.1564, 0.8215], ["Zr", 0.2807, 0.4956, 0.2141], ["O", 0.1728, 0.2017, 0.7838], ["O", 0.4904, 0.5438, 0.074], ["O", 0.5395, 0.3225, 0.3962], ["Nb", 0.4682, 0.436, 0.9376], ["Zr", 0.8638, 0.0163, 0.8587], ["O", 0.2367, 0.1443, 0.0116], ["Zr", 0.795, 0.1574, 0.5735], ["Zr", 0.0297, 0.301, 0.7138], ["Nb", 0.3673, 0.9641, 0.3797], ["O", 0.9546, 0.2825, 0.9041], ["O", 0.3631, 0.5878, 0.6132], ["Zr", 0.7342, 0.4378, 0.6792], ["O", 0.737, 0.7006, 0.0981], ["Nb", 0.7199, 0.6812, 0.4897], ["Zr", 0.5794, 0.1364, 0.3769], ["O", 0.9604, 0.3462, 0.3303], ["Zr", 0.0782, 0.9759, 0.4699], ["Nb", 0.8036, 0.3184, 0.9972], ["Zr", 0.5069, 0.6415, 0.7289], ["Zr", 0.2839, 0.1665, 0.6425], ["O", 0.0342, 0.1977, 0.1232], ["O", 0.6041, 0.5277, 0.5708], ["O", 0.4607, 0.5264, 0.3029], ["O", 0.4166, 0.8685, 0.5117], ["Zr", 0.1027, 0.3858, 0.4398], ["O", 0.652, 0.6831, 0.8699], ["O", 0.1278, 0.4243, 0.8314], ["Zr", 0.4126, 0.1471, 0.0826], ["O", 0.7992, 0.46, 0.8502], ["O", 0.9155, 0.1335, 0.7158], ["O", 0.2763, 0.3994, 0.3798], ["O", 0.1716, 0.4312, 0.0846], ["Nb", 0.9542, 0.7453, 0.6401], ["O", 0.8271, 0.5586, 0.4274], ["O", 0.094, 0.5415, 0.3182], ["O", 0.5207, 0.9699, 0.3094], ["O", 0.6614, 0.2612, 0.6862], ["O", 0.8019, 0.2677, 0.1556], ["O", 0.3163, 0.0382, 0.1988], ["O", 0.6427, 0.0464, 0.5358], ["O", 0.4419, 0.0817, 0.7094], ["O", 0.5118, 0.0414, 0.9681], ["O", 0.8704, 0.4854, 0.0661], ["O", 0.0929, 0.468, 0.6022], ["O", 0.7531, 0.2041, 0.3907], ["O", 0.8348, 0.6195, 0.6618]]}, "structure_after_r2scan": {"lattice_angstrom": [[10.847, -0.31, 0.233], [-0.31, 10.834, -0.015], [0.233, -0.015, 10.975]], "sites_fractional": [["O", 0.3828, 0.1235, 0.4527], ["O", 0.2913, 0.6613, 0.182], ["O", 0.3984, 0.3372, 0.1362], ["Zr", 0.8878, 0.5116, 0.2548], ["O", 0.9223, 0.0867, 0.4689], ["Zr", 0.5809, 0.8673, 0.9355], ["Zr", 0.5768, 0.6727, 0.2012], ["Zr", 0.4355, 0.4482, 0.4926], ["O", 0.4411, 0.2659, 0.9117], ["O", 0.0897, 0.8493, 0.1104], ["O", 0.3712, 0.5456, 0.862], ["O", 0.6222, 0.7645, 0.6105], ["O", 0.4678, 0.8062, 0.7904], ["Zr", 0.8912, 0.85, 0.0929], ["Zr", 0.5676, 0.3783, 0.2171], ["O", 0.1235, 0.6984, 0.7862], ["O", 0.8806, 0.3492, 0.5885], ["O", 0.1813, 0.8505, 0.3588], ["O", 0.6481, 0.9941, 0.7716], ["Zr", 0.912, 0.1562, 0.2824], ["Zr", 0.52, 0.9214, 0.6397], ["O", 0.7594, 0.9145, 0.9711], ["O", 0.3679, 0.3286, 0.6141], ["O", 0.6377, 0.377, 0.0185], ["O", 0.5259, 0.8065, 0.0975], ["O", 0.9155, 0.7155, 0.9142], ["O", 0.943, 0.6911, 0.212], ["Zr", 0.1294, 0.0344, 0.1288], ["O", 0.7277, 0.176, 0.9118], ["O", 0.1196, 0.2613, 0.5554], ["Nb", 0.7889, 0.6074, 0.9459], ["O", 0.1869, 0.0159, 0.5382], ["O", 0.7013, 0.5078, 0.2385], ["O", 0.0722, 0.0501, 0.3064], ["O", 0.6469, 0.7292, 0.3594], ["Zr", 0.2173, 0.5561, 0.7445], ["O", 0.5804, 0.4675, 0.8013], ["O", 0.5585, 0.183, 0.1983], ["O", 0.8575, 0.8354, 0.4685], ["O", 0.9226, 0.9002, 0.7432], ["Zr", 0.1316, 0.2814, 0.9778], ["O", 0.057, 0.7789, 0.5645], ["O", 0.987, 0.999, 0.9828], ["O", 0.8613, 0.9821, 0.2085], ["Zr", 0.1323, 0.7242, 0.2354], ["Zr", 0.5634, 0.1556, 0.8116], ["Zr", 0.2851, 0.4829, 0.2178], ["O", 0.1608, 0.193, 0.7783], ["O", 0.5035, 0.5429, 0.0777], ["O", 0.5369, 0.3216, 0.3974], ["Nb", 0.4759, 0.4375, 0.943], ["Zr", 0.8654, 0.0409, 0.8641], ["O", 0.2416, 0.1408, 0.0091], ["Zr", 0.7855, 0.1624, 0.5658], ["Zr", 0.0252, 0.3033, 0.7162], ["Nb", 0.3323, 0.9605, 0.398], ["O", 0.9527, 0.256, 0.9115], ["O", 0.3718, 0.5864, 0.6215], ["Zr", 0.7442, 0.4454, 0.6687], ["O", 0.7428, 0.6961, 0.0923], ["Nb", 0.7492, 0.7045, 0.4875], ["Zr", 0.5659, 0.1305, 0.3774], ["O", 0.9597, 0.3478, 0.3318], ["Zr", 0.035, 0.945, 0.4639], ["Nb", 0.8032, 0.3173, 0.9983], ["Zr", 0.5225, 0.6354, 0.7259], ["Zr", 0.2717, 0.165, 0.6296], ["O", 0.0415, 0.1973, 0.1313], ["O", 0.6095, 0.5289, 0.5736], ["O", 0.4634, 0.5265, 0.3054], ["O", 0.3844, 0.8666, 0.5255], ["Zr", 0.0844, 0.4128, 0.4541], ["O", 0.6517, 0.6841, 0.8712], ["O", 0.1285, 0.4168, 0.8369], ["Zr", 0.412, 0.1416, 0.0885], ["O", 0.8151, 0.4539, 0.8397], ["O", 0.9011, 0.1458, 0.7081], ["O", 0.2662, 0.4131, 0.3974], ["O", 0.1884, 0.4211, 0.0779], ["Nb", 0.9776, 0.7463, 0.7091], ["O", 0.8401, 0.5688, 0.4288], ["O", 0.1016, 0.5446, 0.3048], ["O", 0.4903, 0.9609, 0.3254], ["O", 0.6608, 0.2653, 0.6783], ["O", 0.8087, 0.2595, 0.1516], ["O", 0.3047, 0.0338, 0.2047], ["O", 0.6313, 0.0432, 0.5326], ["O", 0.4254, 0.0777, 0.7057], ["O", 0.5007, 0.0368, 0.9655], ["O", 0.8725, 0.486, 0.0582], ["O", 0.0907, 0.4932, 0.6206], ["O", 0.747, 0.1977, 0.3847], ["O", 0.8355, 0.6368, 0.6659]]}, "run_times": ["r²SCAN and HSE06 on the channel's crystal in our DFT code (8 atoms): 8 s on 16 vCPUs (Intel Xeon).", "melt, quench and vibrations of the glass with PET-MAD, 6 runs (93 atoms): 754 to 887 s each on 4 vCPUs (Intel Xeon).", "r²SCAN relaxation of the glass in our DFT code, 6 runs (93 atoms): 118 to 529 s each on 16 vCPUs (AMD EPYC, Intel Xeon).", "levels of the glass in our DFT code, once with HSE06 and twice with dielectric-dependent PBE0, 6 runs (93 atoms): 171 to 803 s each on 16 vCPUs (AMD EPYC, Intel Xeon).", "melt and quench of the insulator on the channel with PET-MAD, 10 runs (273 atoms): 544 to 1,616 s each on 16 vCPUs (AMD EPYC, Intel Xeon).", "r²SCAN relaxation of the stack in our DFT code, 10 runs (369 atoms): 188 to 646 s each on 16 vCPUs (AMD EPYC, Intel Xeon)."]}